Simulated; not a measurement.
{"formula": "C14H12N2O3S", "space_group": "P-1", "property": "effective masses", "method": {"name": "r²SCAN+rVV10 without spin–orbit coupling or phonons, as the bare bands' conductivity masses, averaged over each edge's carriers at 300 K", "program": "The DFT code and BoltzTraP2 26.3.1"}, "notes": ["A carrier's mass is the harmonic mean over directions.", "The distance to the next band is the least at one k-point, among the states within 0.1 eV of the edge.", "A density-of-states mass gives the effective density of states at 300 K, and can lie under the conductivity mass where a band isn't parabolic.", "Values are capped at 50 mₑ. A heavier mass is only rough, and the interpolation's noise can make it far too light.", "Coordinates of k are in the reciprocal axes of the conventional cell.", "The remaining notes are on the crystal's structure and ground state.", "In a crystal of molecules, the gap in r²SCAN+rVV10 was typically 35 to 45% narrower than by G₀W₀ in our tests."], "structure": {"cell": {"a": 4.864, "b": 11.148, "c": 11.802, "alpha": 75.4, "beta": 80.01, "gamma": 80.44}, "sites": [["C", "2i", 0.0118, 0.4627, 0.3108], ["C", "2i", 0.0132, 0.5836, 0.1107], ["C", "2i", 0.0496, 0.8996, 0.7235], ["C", "2i", 0.0566, 0.8499, 0.8439], ["C", "2i", 0.1327, 0.4828, 0.1922], ["C", "2i", 0.2007, 0.0007, 0.6706], ["C", "2i", 0.2193, 0.3369, 0.8543], ["C", "2i", 0.2095, 0.8973, 0.9089], ["C", "2i", 0.2176, 0.458, 0.6521], ["C", "2i", 0.3324, 0.3586, 0.7352], ["C", "2i", 0.3542, 0.0458, 0.7379], ["C", "2i", 0.3646, 0.9962, 0.8574], ["C", "2i", 0.3836, 0.1546, 0.55], ["C", "2i", 0.3867, 0.3985, 0.155], ["H", "2i", 0.0635, 0.2268, 0.1137], ["H", "2i", 0.0955, 0.3832, 0.3749], ["H", "2i", 0.1059, 0.1012, 0.419], ["H", "2i", 0.1038, 0.5995, 0.0183], ["H", "2i", 0.2045, 0.856, 1.0028], ["H", "2i", 0.3125, 0.2594, 0.9177], ["H", "2i", 0.3063, 0.474, 0.5598], ["H", "2i", 0.3833, 0.3032, 0.2079], ["H", "2i", 0.4036, 0.3976, 0.0617], ["H", "2i", 0.4496, 0.2245, 0.4727], ["H", "2i", 0.4219, 0.5693, 0.8328], ["H", "2i", 0.4877, 0.0316, 0.9066], ["O", "2i", 0.098, 0.1492, 0.3356], ["O", "2i", 0.2275, 0.8021, 0.2152], ["O", "2i", 0.2419, 0.6805, 0.4243], ["N", "2i", 0.2231, 0.0705, 0.555], ["N", "2i", 0.4757, 0.1444, 0.6568], ["S", "2i", 0.3789, 0.7417, 0.3121]], "relaxed_in": "r²SCAN+rVV10", "starting_structure": "a measured one from the Crystallography Open Database"}, "values": {"electron_mass_mₑ": 3.1, "electron_masses_by_direction_mₑ": {"at 27° from [10−1]": 2.1, "at 21° from [101]": 3.5, "at 12° from the normal to the ac plane": 5.0}, "electron_density_of_states_mass_mₑ": 2.7, "effective_density_of_conduction_states_at_300_K_per_cm3": 1.1e+20, "conduction_bottom_at": "zone-boundary point k = (0.5, 0, 0)", "distance_to_the_next_conduction_band_eV": 0.06, "hole_mass_mₑ": 4.0, "hole_masses_by_direction_mₑ": {"at 3° from a": 2.0, "at 13° from c": 3.9, "normal to the ac plane": "over 50"}, "hole_density_of_states_mass_mₑ": 4.3, "effective_density_of_valence_states_at_300_K_per_cm3": 2.2e+20, "valence_top_at": "zone-boundary point k = (0.5, 0.5, 0.5)", "distance_to_the_next_valence_band_eV": 0.07}, "ground_state": {"method": "r²SCAN+rVV10", "program": "dft", "energy_above_hull_meV_per_atom": 237, "magnetic_order": "none"}, "notes_on_the_results": {"notes": ["Holes, whose edge lies at the zone-boundary point k = (0.5, 0.5, 0.5): 2.01 mₑ at 3° from a, 3.91 at 13° from c and 770 normal to the ac plane, with a harmonic mean of 3.98. Their density-of-states mass, with all bands and valleys, is 4.31 mₑ. At the edge's own wavevector, the next band lies 0.20 eV lower. Among the states within 0.1 eV of the edge, that vertical distance falls to about 0.07 eV."], "on_the_method": {"known_error": "We have no test on crystals of molecules or on bands as narrow as its electrons' and holes', whose masses depend strongly on the functional, and whose real carriers often hop as small polarons."}}, "run_times": {"this_property": ["r²SCAN+rVV10 single point with band energies, 5 runs (64 atoms, 16 k-points): from 22 s (bands at 50 k-points) to 80 s (bands at 320 k-points) on 16 vCPUs (Intel Xeon), summing to 4.0 min.", "BoltzTraP2, band interpolation and Boltzmann transport (64 atoms, 5 bands, 350 irreducible k-points): 4 s on 4 vCPUs (Intel Xeon).", "Together these used 64 vCPU-minutes."]}}